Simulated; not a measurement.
{"formula": "RbMnInCl4", "space_group": "P2_1/m", "property": "band gap", "method": {"name": "HSE06, without phonons or spin–orbit coupling", "program": "dft", "known_error": "We have no test on such magnets, and in our tests on 44 magnetic insulators of 3d metals HSE06 missed the measured gap by 0.7 eV on average."}, "notes": ["HSE06's band edges were sought on its k-mesh, at points where the ground state's bands lie at or near their edges, and where its own levels pointed to a narrower gap. So a place that symmetry doesn't fix is usually taken from those bands, and is only rough.", "Excitations within a partly filled d shell can absorb light far below this gap.", "HSE06 with spin–orbit coupling isn't set up here for magnets.", "Spin–orbit coupling, which is left out, may change this gap.", "Coordinates of k are in the reciprocal axes of the conventional cell.", "The remaining notes are on the crystal's structure and ground state.", "r²SCAN+U+rVV10 can choose the wrong magnetic order, or give one to a crystal that really has none."], "caution": "The crystal's structure or ground state is in some doubt; see the notes after the results.", "structure": {"cell": {"a": 6.463, "b": 7.086, "c": 9.871, "beta": 114.56}, "sites": [["Rb", "2e", 0.1416, 0.25, 0.4087], ["Mn", "2e", 0.7165, 0.25, 0.7881], ["In", "2e", 0.3719, 0.25, 1.0275], ["Cl", "2e", 0.9325, 0.25, 0.0512], ["Cl", "2e", 0.9648, 0.25, 0.6714], ["Cl", "4f", 0.5219, 0.0159, 0.2961]], "relaxed_in": "r²SCAN+U+rVV10 (U = 1.7 eV on Mn)", "starting_structure": "a calculated one from the Alexandria database"}, "values": {"band_gap_eV": 3.46, "gap_type": "direct", "valence_top_at": "near k = (0.5, 0.13, 0)", "conduction_bottom_at": "near k = (0.5, 0.13, 0)", "least_direct_gap_eV": 3.46, "band_gap_with_spin_orbit_eV": null, "sizes_of_the_largest_moments_within_atomic_spheres_μB": {"Mn": 4.3}}, "ground_state": {"method": "r²SCAN+U+rVV10", "program": "dft", "energy_above_hull_meV_per_atom": 61, "band_gap_eV": 2.96, "magnetic_order": "antiferromagnetic"}, "notes_on_the_results": {"notes": ["The valence bands are as high at the zone-boundary point k = (0.5, 0, 0), to within 0.01 eV.", "The remaining notes are on the crystal's structure and ground state.", "The crystal's relaxation moved far from the starting structure."]}, "run_times": {"this_property": ["HSE06 single point with band energies (14 atoms, 24 k-points, bands at 4 k-points, spin-polarised): 34 s on 16 vCPUs (AMD EPYC).", "PBEsol+U single point (14 atoms, 6 k-points, spin-polarised): 14 s on 4 vCPUs (Intel Xeon).", "HSE06 single point (14 atoms, 24 k-points, spin-polarised): 2.5 min on 16 vCPUs (Intel Xeon).", "Together these used 50 vCPU-minutes."]}}